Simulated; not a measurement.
{"formula": "GaO", "space_group": "P4_12_12", "property": "relaxed structure and formation energy", "method": {"name": "r²SCAN", "program": "dft", "known_error": "On oxides and halides in our tests, it missed measured formation enthalpies by 0.07 eV per atom and volumes by 1% on average. Its competing phases and elements may have used any of our builds. Put on one zero, their energies agreed within 0.13 meV per atom in nine of ten, but about one magnetic run in fifty ended in another state."}, "notes": ["A learned potential took the relaxation's first steps, and DFT finished it. No distortion of lower symmetry was looked for, except any that an order of spins or orbitals brings, so the crystal may be unstable against one.", "The hull is built from a list of measured and predicted phases of these elements, in the same method. Most of those were relaxed by a learned potential and then loosely by DFT, which in a few left the potential's cell as it was.", "The formation energy is relative to α-Ga and O₂ molecules.", "The gap in r²SCAN is typically 20 to 30% too narrow, by our tests."], "values": {"formation_energy_eV_per_atom": -1.708, "energy_above_hull_meV_per_atom": 61, "cohesive_energy_eV_per_atom": 4.55, "band_gap_eV": 4.09, "gap_is_direct": false, "least_direct_gap_eV": 4.16, "density_g_per_cm3": 4.44, "volume_Å3_per_atom": 16.04, "magnetic_order": "none", "dimensions_of_bonding": 3, "is_polar": false, "nearest_neighbours_Å": {"Ga–O": 1.86}, "neighbours": {"Ga": "3 O (1 at 1.86, 1 at 1.90 and 1 at 1.92 Å) and 1 Ga at 2.40 Å [GaO₃, with angles of 83, 102 and 109°]", "O": "3 Ga (1 at 1.86, 1 at 1.90 and 1 at 1.92 Å)"}, "lowest_mixture_of_other_formulas": [{"formula": "Ga2O3", "space_group": "C2/m", "share_of_atoms": 0.833, "formation_energy_eV_per_atom": -2.087, "structure_is_from": "the Materials Project"}, {"formula": "Ga", "share_of_atoms": 0.167}], "energy_above_that_mixture_meV_per_atom": 31}, "structure": {"cell": {"a": 5.351, "c": 8.961}, "sites": [["Ga", "8b", 0.0532, 0.1641, 0.1523], ["O", "8b", 0.0587, 0.7375, 0.4604]], "relaxed_in": "r²SCAN", "before_relaxation": {"source": "a calculated one from the Alexandria database", "space_group": "P4_12_12", "cell": {"a": 5.425, "c": 9.081}, "sites": [["Ga", "8b", 0.0541, 0.1632, 0.1526], ["O", "8b", 0.06, 0.7383, 0.4614]]}}, "notes_on_the_results": {"notes": ["Through its 3 O, Ga shares an edge with 1 Ga, and corners with 4 Ga (Ga–O–Ga 131°).", "The crystal lies 61 meV per atom above another structure of this formula, one from our own calculations in space group Pbca. That structure has a formation energy of −1.769 eV per atom and 14.3 Å³ per atom, and is listed with 16 atoms in its primitive cell. On its own mesh of k-points, that structure's gap is 2.4 eV in r²SCAN.", "No moments survive from a start with parallel spins.", "The band gap is indirect, from a point near k = (0.2, 0, 0) to X. The least direct gap lies at a point near k = (0.46, 0, 0.06). Here k is in the reciprocal axes of the conventional cell."]}, "run_times": {"relaxation_and_ground_state": ["The learned potential PET-MAD, first guess at the structure, which DFT may not use (16 atoms): 11 s on 4 vCPUs (Intel Xeon).", "r²SCAN single point, 2 runs (16 atoms): 17 s (36 k-points, spin-polarised) and 17 s (150 k-points) on 4 vCPUs (AMD EPYC).", "r²SCAN relaxation (16 atoms, 36 k-points, 5 steps): 13 s on 4 vCPUs (AMD EPYC).", "r²SCAN single point with band energies, 3 runs (16 atoms, 36 k-points): from 9 s (bands at 7 k-points) to 20 s (bands at 45 k-points) on 4 vCPUs (AMD EPYC), summing to 43 s.", "Together these used 6.7 vCPU-minutes."]}}